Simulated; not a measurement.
{"fragment": "MoCp(CO)2(NO)", "formula": "MoC7H5NO3", "abbreviations": {"Cp": "cyclopentadienyl, C5H5"}, "face": "Mo(111)", "about": "Part of a network of reactions for the thermal atomic layer deposition of Mo on itself. The slab was cut from the crystal at rev-vdW-DF2's lattice (a = 3.149 Å), and is 9.7 Å thick, with its lowest 50% of atoms held. In rev-vdW-DF2 its surface energy is 8% above that of the lowest face that was tried, (110). In rev-vdW-DF2's tests of this slab with Cl, CO and an adatom, a finer k-mesh than the energies' moved an energy of adsorption by up to 0.03 eV (1.5%), a wider cell (where the site was the same) by 0.010 eV (0.6%), and more held layers by 0.06 eV (3.7%), where the percentages are of those energies' mean size.", "method": "Plane-wave PAW DFT. rev-vdW-DF2 made the structures and vibrations, from starts that learned potentials proposed, and r²SCAN+rVV10, optB88-vdW and RPBE are single points on those structures. optB88-vdW is close kin to rev-vdW-DF2, so their agreement shows little, and RPBE has no dispersion, so it binds large fragments too weakly. A star marks what is adsorbed. Each fragment is alone in its cell on a clean face, where a film that grows is crowded and rough. Energies are electronic, with no zero-point energy unless they say so. The slab is Mo108, with its lowest 54 atoms held, in a cell of 1.55 nm² by 27.5 Å, with a dipole correction. Its k-mesh is 2×2 shifted for structures and 2×2 shifted for energies, which are extrapolated from a Gaussian smearing of 0.2 eV. Each energy had a search for lower electronic states. rev-vdW-DF2's also tested for a magnet, and the other methods have spin only where it found one. Free molecules and solids were relaxed in rev-vdW-DF2 too, in cells and meshes of their own, and each method has one cutoff for them and the slab. Atoms count as bonded within 1.22 times the sum of their covalent radii plus 0.1 Å, and hollows of different stacking aren't told apart. Wavenumbers are with the slab held still, so by the reduced mass the stretch of a bond to one of its atoms is too low, by up to about half where that atom is much the lighter.", "search": "The learned potential PET-MAD relaxed 112 starts, which were made by bringing the free molecule down onto the face, and as that could put its centre on the slab, 72 more that were docked. It then tried 96 changes to the lowest. Another learned potential relaxed 144 more starts. DFT relaxed 4 of the proposed structures.", "known_errors": ["Against 9 binding energies of H, O and small molecules on Ru, Rh and Ir, derived from measurements, the mean absolute error was 0.33 eV (29% of the mean size) in rev-vdW-DF2, 0.49 (43%) in r²SCAN+rVV10, 0.33 (29%) in optB88-vdW and 0.29 (25%) in RPBE. In rev-vdW-DF2, all of them were too strong. RPBE's error is mostly that of NH₃ and two alkanes, which it binds too weakly or not at all. In rev-vdW-DF2, 7 differences between them of over 0.2 eV (0.61 on average) were 25% off, and 100% had the right sign. So rev-vdW-DF2 missed our pass mark (0.2 eV and 25%, with differences under 50% off and 85% right in sign). Trends between faces are barely tested. No measured case had a halogen, a precursor or a large ligand, or was on Mo or a compound.", "In all 26 whole reactions that were checked against tabulated enthalpies (of metal halides, carbonyls and RuO₄), all four methods put the way from the gaseous precursor to the film too far uphill, by a mean 1.6 to 1.9 eV a molecule (47% to 57% of the mean size). Their spread doesn't show this error, and how it's shared among the steps is unknown.", "A random 75 early fragments were searched again, about three times as hard and from another seed. In rev-vdW-DF2 that found a state over 0.1 eV lower (3% of a mean formation energy) in 6 of them, by at most 0.8 eV. The larger ones among them had had about 50 to 65 starts on PET-MAD, where later ones have 112."], "first_starts_that_became_something_else_on_PET-MAD": {"MoCpN(CO)2* + O*": 7, "MoH(cyclo[CCHCHCHCH])(CO)2(NO)*": 3, "MoCp(CO)(NO)* + CO*": 2, "Mo(cyclo[CCHCHCHCH])(CO)2(NO)* + H*": 1, "others": 1}, "adsorption_energy_eV": {"reaction": "MoCp(CO)2(NO)(g) → MoCp(CO)2(NO)*", "rev-vdW-DF2": -5.49, "r²SCAN+rVV10": -6.23, "optB88-vdW": -5.32, "RPBE": -2.65, "range": "3.58 eV, 73% of their mean size (0.91 eV without RPBE)", "signs": "agree"}, "formation_energy_eV": {"reaction": "Mo(solid) + 7 CH4(g) + 3 H2O(g) + NH3(g) → MoCp(CO)2(NO)* + 16 H2(g)", "rev-vdW-DF2": 6.29, "r²SCAN+rVV10": 7.21, "optB88-vdW": 6.1, "RPBE": 9.84, "range": "3.74 eV, 51% of their mean size (1.11 eV without RPBE)", "signs": "agree"}, "desorption": {"about": "Whole, by detailed balance with an ideal gas, assuming that every collision sticks with no barrier, on 15 sites a nm². It may react sooner. The adsorbate's atoms vibrate harmonically on a rigid slab, with imaginary modes and those under 50 cm⁻¹ raised to that, which understates the entropy of what is loosely bound.", "°C": [200, 300, 400], "rev-vdW-DF2_zero_point_change_on_adsorbing_eV": -0.14, "free_energy_of_adsorption_at_10_Pa_eV": {"rev-vdW-DF2": [-3.98, -3.64, -3.31], "r²SCAN+rVV10": [-4.72, -4.38, -4.05], "optB88-vdW": [-3.8, -3.47, -3.14], "RPBE": [-1.14, -0.8, -0.47]}, "log10_rate_constant_per_s": {"rev-vdW-DF2": [-38.6, -28.3, -21.1], "r²SCAN+rVV10": [-46.5, -34.9, -26.7], "optB88-vdW": [-36.8, -26.8, -19.8], "RPBE": [-8.4, -3.4, 0.1], "range": [38.1, 31.5, 26.8], "range_without_RPBE": [9.7, 8.1, 6.9]}}, "in_rev-vdW-DF2": {"bonded": "Mo to 6 Mo; C to 1 Mo (×6); O to 1 Mo; C to 2 Mo; O to 2 Mo (×2); N to 2 Mo", "bonds_to_the_slab_Å": {"Mo1–Mo(s)": [2.68, 2.72, 3.03, 3.04, 3.07, 3.07], "C2–Mo(s)": [2.38], "C4–Mo(s)": [2.32], "C6–Mo(s)": [2.34], "C8–Mo(s)": [2.4], "C10–Mo(s)": [2.42], "C12–Mo(s)": [2.22], "O13–Mo(s)": [2.45], "C14–Mo(s)": [2.06, 2.17], "O15–Mo(s)": [2.17, 2.3], "N16–Mo(s)": [2.0, 2.1], "O17–Mo(s)": [2.13, 2.23]}, "own_bonds_Å": {"Mo1–C4": 2.5, "C2–C4": 1.44, "Mo1–H5": 2.17, "C4–C6": 1.44, "C6–C8": 1.42, "C2–C10": 1.41, "C8–C10": 1.43, "Mo1–C12": 1.97, "C12–O13": 1.21, "Mo1–C14": 2.17, "C14–O15": 1.31, "Mo1–N16": 2.13, "N16–O17": 1.41}, "bader_charge_e": -2.83, "bader_charges_e": {"Mo1": 0.94, "C2": -0.13, "C4": -0.25, "C6": -0.12, "C8": -0.15, "C10": -0.11, "C12": 0.4, "O13": -1.11, "C14": -0.02, "O15": -1.13, "N16": -0.7, "O17": -0.71}, "work_function_eV": {"clean": 4.27, "with_it": 4.29}, "d_band_centre_of_the_bonded_atoms_when_clean_eV": -0.15, "largest_move_of_a_slab_atom_Å": 0.43, "wavenumbers_cm-1": "69 89 103 116 126 147 152 180 206 215 247 289 296 301 332 346 357 408 434 442 454 491 502 528 560 568 745 753 756 783 804 810 851 894 931 988 1023 1042 1090 1165 1210 1307 1352 1385 1392 1647 2809 3070 3084 3124 3175", "poses_and_their_eV_above_it_on_the_structures_mesh": [["Mo to 4 Mo; C to 3 Mo; O to 1 Mo; C to 4 Mo; O to 2 Mo (×2); N to 2 Mo", 0.0], ["Mo to 6 Mo; C to 1 Mo (×6); O to 1 Mo; C to 2 Mo; O to 2 Mo (×2); N to 2 Mo", 0.0], ["Mo to 7 Mo; C to 2 Mo (×3); C to 1 Mo (×3); O to 2 Mo (×2); N to 2 Mo", 0.47]], "structure_Å": "Mo1 0.00 0.00 1.22; C2 1.67 -2.65 2.35; H3 2.59 -2.08 2.45; C4 0.34 -2.12 2.50; H5 0.10 -1.18 3.04; C6 -0.58 -3.23 2.40; H7 -1.66 -3.16 2.51; C8 0.18 -4.40 2.17; H9 -0.20 -5.42 2.14; C10 1.57 -4.04 2.14; H11 2.41 -4.72 2.01; C12 1.59 0.82 2.04; O13 2.54 1.44 2.48; C14 -0.59 2.09 1.26; O15 0.04 3.23 1.42; N16 -2.06 -0.54 1.21; O17 -2.85 -1.70 1.39; Mo(s) 0.32 -0.26 -1.47; Mo(s) -1.90 -1.54 -0.63; Mo(s) 0.32 2.35 -0.69; Mo(s) 0.44 -2.90 0.32; Mo(s) -2.19 1.23 0.30; Mo(s) 2.61 1.03 0.07; Mo(s) 0.26 4.92 0.07; Mo(s) -4.18 -2.71 0.06"}, "notes_on_the_results": {"doubts": ["It has a ring that lies on the slab, and holds its Mo by only one carbon, so it's well on the way to splitting."]}, "run_times": ["a search for a fragment's poses with the learned potential PET-MAD (125 atoms): 3,898 s on 16 vCPUs (Intel Xeon).", "relaxations with a learned potential, and not DFT (125 atoms): 63 s on one shared H100.", "rev-vdW-DF2 relaxation of a slab, 5 runs (108 to 125 atoms): 110 to 1,451 s each on 16 vCPUs (AMD EPYC, Intel Xeon).", "rev-vdW-DF2 single point on a slab, with a search for lower electronic states, 4 runs (108 to 125 atoms): 54 to 1,866 s each on 16 vCPUs (AMD EPYC, Intel Xeon).", "r²SCAN+rVV10 single point on a slab, with a search for lower electronic states, 2 runs (108 to 125 atoms): 330 to 876 s each on 16 vCPUs (Intel Xeon).", "optB88-vdW single point on a slab, with a search for lower electronic states, 2 runs (108 to 125 atoms): 64 to 128 s each on 16 vCPUs (AMD EPYC, Intel Xeon).", "RPBE single point on a slab, with a search for lower electronic states, 2 runs (108 to 125 atoms): 70 to 143 s each on 16 vCPUs (AMD EPYC, Intel Xeon).", "rev-vdW-DF2 force constants of an adsorbate by finite differences in the DFT code, 3 runs (125 atoms): 1,817 to 3,419 s each on 16 vCPUs (AMD EPYC, Intel Xeon)."]}